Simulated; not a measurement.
{"formula": "Cs2W3O9(TeO3)", "space_group": "P6_3", "property": "the electronic and static permittivities, Born charges and optical vibrations at Γ", "method": {"name": "the dielectric response, starting from the crystal as relaxed in RPBE", "program": "our DFT code", "run_in": "RPBE", "as_run": ["Our DFT code calculated the response to a field and the vibrations at Γ by perturbation theory in RPBE, for the relaxed crystal."], "by_quantity": ["birefringence: RPBE, of the electrons alone, at long wavelengths; in size", "refractive index: RPBE, of the electrons alone, at long wavelengths"], "in_general": "Perturbation theory gives the electronic permittivity and, except in most magnets, the Born charges. Where it can't take the ground state's functional, another stands in. Harmonic vibrations give the ions' part. Against measurements, r²SCAN's electronic permittivity was typically 5% off (HSE06's 2%), at worst 31% high or 66% low, and the top frequency 3%. Across 120 crystals, r²SCAN's static permittivity was typically 4% off below 20, and 21% above. Our DFT code gives the electrons' response and force constants. A repeat uses VASP. Our own scripts take slopes where runs give only forces or Berry phases, impose symmetry and sum rules, find the modes, and apply Gonze and Lee's formulas."}, "notes": ["Our DFT code calculated the response to a field and the vibrations at Γ by perturbation theory in RPBE, for the relaxed crystal."], "caution": "Some of these results are doubtful; see the notes after them.", "values": {"electronic_permittivity": 3.94, "static_permittivity": 21.5, "refractive_index": 1.985, "birefringence": 0.227, "lowest_optical_vibration_at_Γ_in_cm⁻¹": 18, "highest_vibration_at_Γ_without_the_longitudinal_shift_in_cm⁻¹": 921, "highest_vibration_at_Γ_with_the_longitudinal_shift_in_cm⁻¹": 921}, "structure": {"cell": {"a": 7.467, "c": 13.681}, "sites": [["Cs", "2b", "1/3", "2/3", 0], ["Cs", "2b", "1/3", "2/3", 0.372], ["W", "6c", 0.1452, 0.3375, 0.6763], ["Te", "2a", 0, 0, 0.457], ["O", "6c", 0.0904, 0.5473, 0.6439], ["O", "6c", 0.1214, 0.2459, 0.1802], ["O", "6c", 0.1299, 0.8644, 0.5189], ["O", "6c", 0.188, 0.3803, 0.8024]], "relaxed_in": "RPBE", "starting_structure": "a measured one from the Crystallography Open Database"}, "notes_on_the_results": {"notes": ["Electronic permittivity ε∞, with the ions held: 4.23 in the plane of a and b and 3.35 along c, with a mean of 3.94. Well below the gap and above the vibrations, the mean gives a refractive index of 1.985, and the birefringence is 0.227, with the lower index for a field along c.", "Born charges in e, as means over directions, with their range over an element's sites: Cs +1.41 to +1.45, W +7.12, Te +3.00, O −2.85 to −1.65.", "Static permittivity, with the ions free and the cell held: 26.8 in the plane of a and b and 10.8 along c, with a mean of 21.5. Of the 17.5 that the ions add to the mean, 2.60 comes from the vibration at 172 cm⁻¹ (kinetic energy 60% O and 37% W), 2.51 from that at 206 cm⁻¹ (87% O) and 2.08 from that at 85 cm⁻¹ (50% W, 30% Te and 18% O). The lowest vibration that adds 0.1 or more is at 36 cm⁻¹ (80% Cs and 15% W), and adds 1.97. The polar vibrations' mean frequency, weighted by what each adds and taken over inverse squares, is 72 cm⁻¹.", "Optical vibrations at Γ, without the longitudinal shift, run from 18 to 921 cm⁻¹, and number 105. The lowest one's kinetic energy is 42% W, 34% Cs and 15% O, and the highest one's 98% O. With the field that a long polar wave brings, the polar vibrations reach 920 cm⁻¹ at most, so the highest frequency is still the 921 of one that isn't polar.", "The lowest frequency is too near zero to tell whether the crystal would distort, since for such a vibration a real one under 20 cm⁻¹ can't be told from an imaginary one."], "on_the_method": {"caveats": ["The lowest frequency is too near zero to tell whether the crystal would distort, since for such a vibration a real one under 20 cm⁻¹ can't be told from an imaginary one."]}}, "run_times": {"this_calculation": ["Our DFT code, RPBE DFPT Γ-point phonons, permittivity and Born charges with their ground state (36 atoms, 32 k-points, 32-point k-mesh for the density and further k-points of its own for the field's response): 4.7 min on 16 vCPUs (Intel Xeon)."]}}